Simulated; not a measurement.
{"series": "Sn on P in InP", "what_changes": "the dopant's concentration, and with it the shape of its ordered array", "about": "These values are gathered from the members' own records, and the series may have further members that aren't given here. A pair of members is compared in the methods that have both. The methods disagree on it if two put it in opposite orders, each by more than any stated margin, and it's otherwise too close to tell if one is within that margin. Signs are counted likewise. A percentage is null where the mean size is within the margin. Agreement between methods doesn't show that they're right.", "quantities": [{"quantity": "the lattice's mean linear strain over the dopants' density, in Å³", "methods_and_checks": ["r²SCAN in VASP 6.6.1 (our patched build): the stress of an ordered supercell, relaxed at the undoped lattice, over the host's stiffness. Against measured lattices, for 17 dopants in Si, Ge, diamond, GaAs, GaSb and two oxides, the median error in the strain over the dopants' density was 0.25 Å³, or 9%, with every sign right, which passed our check. In those oxides, Nb's in SrTiO₃ was 1% too large, and Sn's in In₂O₃ 37% too small. It has no layered host."], "members": [{"member": "1.56% of the P sites (3.1×10²⁰ cm⁻³)", "note": "In TASK and LAK it has a moment. In r²SCAN, TASK and LAK its carriers are neither clearly free nor clearly bound. In r²SCAN, TASK and LAK a band edge isn't well defined.", "r²SCAN": 5.72}, {"member": "3.12% of the P sites (6.1×10²⁰ cm⁻³)", "note": "In TASK and LAK it has a moment. In r²SCAN, TASK and LAK its carriers are neither clearly free nor clearly bound. In r²SCAN, TASK and LAK a band edge isn't well defined.", "r²SCAN": 5.67}, {"member": "6.25% of the P sites (1.2×10²¹ cm⁻³)", "note": "In HSE06, r²SCAN, TASK and LAK its carriers are neither clearly free nor clearly bound. In HSE06, r²SCAN, TASK and LAK a band edge isn't well defined.", "r²SCAN": 5.51}]}]}